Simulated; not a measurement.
{"material": "amorphous Sb₅₃Se₄₇", "family": "infrared chalcogenide glasses", "design": {"base": "Sb", "second": "Se", "second_percent": 47, "third": null, "third_percent": 0, "fourth": null, "fourth_percent": 0}, "nominal_atomic_percent": {"Sb": 53.0, "Se": 47.0}, "method": "One cell of this glass, which learned potentials quenched from the melt and DFT then relaxed. One cell's values scatter about the glass's. The melts were cooled under a load, which was chosen to bring six trial glasses near their measured densities. So fast a quench leaves more disorder than a real glass has, and the composition may really crystallise or unmix. VASP then calculated the cells in r²SCAN+rVV10 at one k-point, without spin. A cell counts as relaxed if no force is over 0.15 eV/Å. A learned potential proposes how the ions follow a strain or a field, and directions in which it slides are pinned. That can leave one cell's modulus a fifth too high. The moduli are Voigt's averages, an upper bound. Neighbours are counted within 0.4 Å of the sum of their covalent radii but not across four-membered rings, and their means are over the atoms. The mean bond length averages each kind of bond's median. The formation energy is from the elements' crystals and molecules, whose runs had their own cutoff and k-meshes, with no correction. The electrons' responses are plain r²SCAN's. The spectrum is of independent electrons on a finer mesh, with the empty bands raised by HSE06's shift. Tauc's line is fitted where α is 100,000 to 400,000 per cm. The index is at 1550 nm, from that spectrum alone. The index leaves out the defects' absorption, below the Tauc gap or under 0.25 eV in r²SCAN. A nearly gapless cell's index can be a fifth from the others'.", "check_against_measurements": {"summary": "Against measurements on chalcogenide films and glasses, this method's mean error, and its root-mean-square error in a change, were: density 3% low and 4% (32 cases, and 1 with no value); Young's modulus 14% low and 20% (32 cases); index 7% high and 11% (18 cases); dielectric constant κ 4% high and 24% (8 cases, and 2 with no value); Tauc gap 22% low and 29% (27 cases). Over amorphous materials of all sorts, they were 1% high and 2% for 50 bond lengths, and 1% high and 13% for 53 coordination numbers. Between like materials the Tauc gap did no better than predicting no change. There were too few cases to judge dielectric constant κ. No formation energy or thermal conductivity was compared.", "properties": {"density": {"bar": "met", "least_change_taken_as_resolved": "10%"}, "Young's modulus": {"bar": "missed, with an error in a change of 20%, against a bar of 13% and 44% for predicting no change", "least_change_taken_as_resolved": "22%"}, "refractive index": {"bar": "missed, with an error in a change of 11%, against a bar of 3.5% and 22% for predicting no change", "least_change_taken_as_resolved": "13%"}, "mean bond length": {"bar": "missed, with an error in a change of 2.7% among films, against a bar of 2% and 22% for predicting no change", "least_change_taken_as_resolved": "4%"}, "mean coordination number": {"bar": "missed, with an error in a change of 13% (15% among films), against a bar of 10% and 69% for predicting no change", "least_change_taken_as_resolved": "17%"}}, "failed": {"Tauc gap, between like materials": "an error in a change of 29%, against a bar of 9% and 24% for predicting no change"}}, "atoms_in_the_cell": {"Sb": 54, "Se": 48}, "density_g_per_cm3": 5.529, "youngs_modulus_gpa": 22.469, "mean_coordination": 2.627, "mean_bond_length_angstrom": 2.717, "formation_energy_ev_per_atom": -0.112, "bulk_modulus_gpa": 17.977, "shear_modulus_gpa": 8.698, "failures": [], "structure_from_the_learned_potential": {"cubic_cell_side_angstrom": 14.462, "positions_angstrom": {"Sb": [[2.531, 8.654, 0.431], [8.76, 6.793, 12.635], [5.792, 13.587, 10.186], [13.394, 9.454, 12.564], [5.416, 9.971, 4.305], [13.355, 0.382, 5.462], [3.628, 13.383, 13.34], [5.83, 3.296, 9.404], [6.024, 3.365, 5.929], [0.166, 8.114, 3.539], [4.739, 14.015, 4.418], [6.39, 11.806, 7.92], [12.692, 14.254, 9.429], [5.424, 8.41, 10.21], [1.374, 12.159, 3.491], [0.031, 12.526, 0.912], [2.143, 13.995, 7.356], [2.059, 0.114, 11.237], [4.085, 10.064, 8.188], [12.911, 4.088, 0.876], [9.625, 5.076, 6.254], [9.329, 13.454, 12.202], [2.055, 5.741, 1.833], [14.115, 7.186, 7.557], [2.979, 4.475, 13.819], [7.815, 10.105, 9.82], [8.72, 0.147, 4.579], [14.032, 6.642, 12.16], [9.188, 2.729, 14.3], [3.375, 2.766, 3.881], [2.952, 5.945, 9.858], [5.634, 5.147, 0.292], [8.582, 8.37, 2.888], [10.446, 3.399, 3.998], [0.131, 4.303, 5.404], [13.393, 3.348, 10.573], [10.197, 8.767, 7.598], [10.684, 9.591, 0.118], [11.735, 10.137, 4.46], [9.203, 13.505, 8.105], [5.126, 9.746, 14.069], [10.34, 13.684, 2.311], [1.919, 0.312, 0.696], [8.238, 4.12, 2.254], [7.705, 0.303, 0.409], [1.346, 10.857, 13.426], [0.714, 3.352, 2.721], [6.904, 7.612, 6.965], [6.891, 1.626, 2.892], [13.457, 10.178, 9.773], [5.492, 1.214, 13.241], [7.019, 11.715, 12.069], [9.747, 4.171, 10.457], [13.009, 0.148, 13.511]], "Se": [[2.255, 6.816, 12.32], [0.568, 1.937, 13.386], [5.963, 8.221, 2.465], [7.109, 4.055, 12.888], [2.436, 9.395, 2.969], [5.128, 5.176, 7.68], [4.434, 8.248, 6.146], [11.353, 1.445, 1.409], [4.476, 2.512, 0.818], [2.507, 12.568, 9.498], [8.826, 10.66, 1.669], [6.959, 12.724, 3.94], [9.598, 6.991, 0.899], [3.412, 12.179, 5.928], [11.744, 4.343, 8.783], [7.507, 5.988, 4.959], [11.101, 5.247, 12.44], [11.036, 0.815, 7.596], [9.535, 9.251, 12.24], [0.677, 5.08, 8.907], [2.235, 3.043, 6.228], [14.119, 9.784, 5.525], [11.159, 12.209, 13.647], [12.393, 13.001, 3.867], [10.4, 12.243, 10.082], [11.23, 7.593, 5.437], [13.844, 6.488, 0.296], [14.386, 13.148, 11.693], [13.037, 9.732, 2.079], [7.966, 0.591, 9.908], [3.539, 3.524, 10.674], [14.177, 12.944, 7.065], [1.488, 6.56, 5.651], [11.036, 11.121, 7.068], [1.169, 0.286, 4.135], [4.005, 10.088, 11.636], [8.47, 6.317, 9.848], [8.31, 2.91, 7.081], [0.009, 1.673, 8.873], [11.605, 1.411, 11.392], [7.686, 9.8, 5.624], [11.865, 8.129, 9.545], [4.168, 5.19, 3.423], [1.12, 8.779, 8.992], [5.072, 1.505, 7.603], [6.008, 7.472, 13.208], [3.697, 12.817, 2.346], [12.019, 5.241, 3.034]]}}, "structure_relaxed_by_dft": {"cubic_cell_side_angstrom": 14.602, "positions_angstrom": {"Sb": [[2.485, 8.781, 0.455], [8.852, 6.815, 12.807], [5.963, 13.711, 10.371], [13.616, 9.579, 12.712], [5.544, 10.049, 4.459], [13.458, 0.425, 5.476], [3.715, 13.616, 13.377], [5.989, 3.408, 9.511], [6.006, 3.295, 6.057], [0.029, 8.257, 3.489], [4.622, 13.92, 4.4], [6.492, 12.046, 8.002], [12.901, 14.524, 9.466], [5.691, 8.587, 10.372], [1.148, 12.212, 3.441], [14.593, 12.683, 0.816], [2.174, 14.098, 7.339], [2.118, 0.197, 11.261], [4.259, 10.232, 8.399], [12.973, 4.17, 0.88], [9.591, 5.099, 6.25], [9.563, 13.579, 12.357], [2.168, 5.794, 1.852], [14.305, 7.344, 7.521], [3.069, 4.514, 13.961], [8.004, 10.326, 9.889], [8.514, 14.516, 4.568], [14.243, 6.764, 12.309], [9.242, 2.753, 14.557], [3.209, 2.661, 3.851], [3.0, 6.132, 9.956], [5.704, 5.303, 0.312], [8.668, 8.471, 2.761], [10.54, 3.363, 4.052], [0.062, 4.46, 5.398], [13.677, 3.489, 10.557], [10.341, 8.711, 7.825], [10.795, 9.725, 14.534], [11.768, 10.16, 4.695], [9.441, 13.604, 8.292], [5.132, 9.831, 14.269], [10.404, 13.764, 2.417], [1.975, 0.268, 0.679], [8.262, 4.005, 2.393], [7.704, 0.291, 0.372], [1.392, 10.992, 13.528], [0.64, 3.496, 2.733], [6.966, 7.64, 7.047], [6.833, 1.509, 2.879], [13.639, 10.223, 9.866], [5.531, 1.312, 13.299], [7.269, 11.834, 12.206], [9.935, 4.185, 10.595], [13.175, 0.302, 13.479]], "Se": [[2.293, 6.964, 12.417], [0.568, 2.005, 13.595], [6.01, 8.284, 2.602], [7.243, 4.114, 13.152], [2.322, 9.51, 2.984], [5.218, 5.19, 7.727], [4.481, 8.389, 6.41], [11.426, 1.371, 1.537], [4.517, 2.59, 0.759], [2.533, 12.778, 9.551], [8.743, 10.637, 1.335], [6.798, 12.683, 3.593], [9.56, 6.863, 0.958], [3.322, 12.151, 5.945], [11.914, 4.485, 8.9], [7.497, 6.062, 4.981], [11.182, 5.315, 12.638], [11.135, 0.881, 7.668], [9.759, 9.214, 12.2], [0.8, 5.196, 8.963], [2.112, 3.037, 6.169], [14.216, 9.785, 5.612], [11.257, 12.307, 13.934], [12.366, 13.088, 4.1], [10.743, 12.414, 10.271], [11.3, 7.596, 5.575], [14.055, 6.51, 0.328], [14.555, 13.389, 11.751], [13.002, 9.898, 2.209], [8.133, 0.569, 9.992], [3.77, 3.793, 10.881], [14.303, 13.168, 7.142], [1.51, 6.633, 5.634], [11.248, 11.053, 7.319], [1.079, 0.232, 4.087], [4.183, 10.224, 11.778], [8.563, 6.256, 9.968], [8.346, 2.863, 7.082], [0.074, 1.802, 8.838], [11.833, 1.557, 11.429], [7.787, 9.91, 5.81], [12.154, 8.103, 9.682], [4.173, 5.05, 3.469], [1.199, 8.961, 8.947], [5.055, 1.574, 7.831], [6.055, 7.586, 13.389], [3.509, 12.816, 2.32], [12.06, 5.28, 3.059]]}}, "run_times": ["melt and quench on a learned NEP in LAMMPS, and an anneal on PET-MAD-S 1.6, 6 runs (98 to 102 atoms): 829 to 1,030 s each on 4 vCPUs (AMD EPYC).", "r²SCAN+rVV10 relaxation in VASP, 6 runs (98 to 102 atoms): 392 to 1,081 s each on 16 vCPUs (AMD EPYC, Intel Xeon).", "r²SCAN response to a field in VASP, with no result, 3 runs: 67 to 14,324 s each on 16 vCPUs (AMD EPYC, Intel Xeon).", "r²SCAN+rVV10 elastic constants in VASP, 6 runs (98 to 102 atoms): 808 to 1,235 s each on 16 vCPUs (AMD EPYC, Intel Xeon).", "HSE06 levels in VASP, 4 runs (98 to 102 atoms): 156 to 224 s each on 16 vCPUs (AMD EPYC, Intel Xeon).", "r²SCAN optical spectrum in VASP, 4 runs (98 to 102 atoms): 381 to 644 s each on 16 vCPUs (AMD EPYC, Intel Xeon).", "r²SCAN response to a field in VASP (98 atoms): 3,258 s on 16 vCPUs (AMD EPYC).", "r²SCAN+rVV10 force constants in VASP (98 atoms): 412 s on 16 vCPUs (AMD EPYC)."]}